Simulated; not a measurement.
{"formula": "Tb3NiGe2", "space_group": "Pnma", "property": "orbital make-up of the electronic states", "method": {"name": "r²SCAN, with Löwdin's projections of the states", "program": "our DFT code", "known_error": "In our tests on 61 crystals, our DFT code and VASP agreed within 0.05 eV on a centre and 1 point on a share nine times in ten, but another choice of orbitals often changes a share by 10 to 60% of itself, and typically moves a centre by 0.1 eV, or by 0.3 for an early metal's d and 0.7 for a metal's p."}, "notes": ["Our DFT code projects the states on free atoms' orbitals, made orthogonal by Löwdin's method, and our own script averages over energy, so counts and shares are approximate.", "A shell's centre is the mean energy of the middle 80% of its filled states, over all its element's atoms, and its marks are the means around their 10% and 90% points. Its count includes its share of the bonds, so a formally empty shell has one too.", "Energies are from the Fermi level, and states are counted down to −12 eV, or −17 for Tb 5d, Ge 4s and Ge 4p. A shell may have gaps between its marks, so its centre is a mean and needn't be a level. Weight in a distant band can pull a mark far out, and the centre too.", "Densities of states are of both spins, and are converged to about 5%, except beside narrow peaks and in dips. Those at the Fermi level are averaged over about 0.1 eV, so beside a steep edge they take in its tail.", "The rest of the states lies in shells that aren't named, such as most elements' outer s, or in no orbital, as between the atoms. Most metals' empty p shells aren't projected on, so their neighbours' counts and shares take in part of that weight.", "The d shell of Tb is wide enough to take in part of the neighbours' states, so its weight in the filled states and at the Fermi level can be too high.", "The remaining notes are on the crystal's structure and ground state.", "Tb is calculated as trivalent, with its 4f electrons held in the core, so their moment and levels are left out. Its PAW file is pslibrary's, regenerated with an added f projector that was set by agreement with VASP."], "caution": "The crystal's structure or ground state is in some doubt; see the notes after the results.", "values": {"filled_shells": {"Tb 5d": {"electrons_per_atom": 2.1, "centre_eV": -2.13, "lower_mark_eV": -6.5, "upper_mark_eV": -0.5}, "Ni 3d": {"electrons_per_atom": 8.9, "centre_eV": -2.01, "lower_mark_eV": -2.9, "upper_mark_eV": -0.9}, "Ge 4s": {"electrons_per_atom": 1.4, "centre_eV": -8.57, "lower_mark_eV": -9.2, "upper_mark_eV": -6.4}, "Ge 4p": {"electrons_per_atom": 3.2, "centre_eV": -2.28, "lower_mark_eV": -4.0, "upper_mark_eV": -0.7}}, "states_at_the_fermi_level_per_eV_per_atom": 0.39, "mean_states_per_eV_per_atom_in_ranges_from_the_fermi_level": {"−1.5 to 0 eV": 0.8, "−0.3 to 0 eV": 0.32, "0 to 0.3 eV": 0.54, "0 to 1.5 eV": 0.63}, "shares_at_the_fermi_level_percent": {"Tb 5d": 62, "Ge 4p": 16, "Ni 3d": 12, "Ge 4s": 1, "the rest": 10}, "states_at_the_fermi_level_per_eV_per_atom_of_its_element": {"Tb 5d": 0.48, "Ni 3d": 0.28, "Ge 4s": 0.006, "Ge 4p": 0.19}}, "structure": {"cell": {"a": 11.406, "b": 4.162, "c": 11.322}, "sites": [["Tb", "4c", 0.0587, 0.25, 0.1275], ["Tb", "4c", 0.2194, 0.25, 0.8033], ["Tb", "4c", 0.381, 0.25, 0.0561], ["Ni", "4c", 0.1282, 0.25, 0.3669], ["Ge", "4c", 0.3063, 0.25, 0.4952], ["Ge", "4c", 0.4806, 0.25, 0.8127]], "relaxed_in": "r²SCAN", "starting_structure": "a calculated one from the Materials Project"}, "ground_state": {"method": "r²SCAN", "program": "our DFT code", "energy_above_hull_meV_per_atom": 0, "magnetic_order_without_4f_moments": "ferromagnetic", "kind_of_order_is_decided_in_this_method": false}, "notes_on_the_results": {"notes": ["Within 1.5 eV of the Fermi level the density of states, per eV and atom and averaged over about 0.1 eV, is highest (1.20) at −1.30 eV. Within 1.5 eV of the Fermi level it is lowest (0.30) at −0.15 eV.", "The remaining notes are on the crystal's structure and ground state.", "The magnetic order is undecided, since a rougher run with opposed spins, which are slight within the atomic spheres, ended near or below parallel spins and wasn't followed up. DFT often gives a metal weak moments, outside its 4f shells, that the real one lacks, so this one's may not be real. In the real crystal, ordered 4f spins can induce such weak moments, and set their order."]}, "run_times": {"this_property": ["Our DFT code, r²SCAN single point with density of states (24 atoms, 108 k-points, 576-point k-mesh for the density of states, spin-polarised): 8.5 min on 16 vCPUs (AMD EPYC)."]}}